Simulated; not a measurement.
{"formula": "PdPt5Cu4", "space_group": "P4/mmm", "property": "magnetic ground state among collinear orders", "method": {"name": "r²SCAN", "program": "dft", "known_error": "On metals with no moment on V to Ni or in an f shell in our tests, it told rightly whether a magnet has a net moment or is an antiferromagnet in 4 of 7, gave moments to 7 of 18 that have no magnetic order, and made weak magnets' moments several times too large. Its competing phases and elements may have used any of our builds. Put on one zero, their energies agreed within 0.13 meV per atom in nine of ten, but about one magnetic run in fifty ended in another state."}, "notes": ["The moments are spins alone, and a site's is that within a sphere whose radius is about 0.4 of its atom's shortest bond.", "A label such as Pt2 counts that element's sites, in the structure's order.", "The values leave out spin–orbit coupling."], "caution": "Some of these results are doubtful; see the notes after them.", "values": {"magnetic_order": "ferromagnetic", "kind_of_order_is_decided_in_this_method": false, "net_moment_μB_per_formula_unit": 0.33, "magnetisation_T": 0.028, "site_moments_μB": {"Pd": 0.11, "Pt2": 0.07}, "spin_polarisation_at_fermi_level_percent": -9, "list_of_orders": [{"order": "parallel spins (0.3 μB on Pd and 0.2 μB on Pt)", "energy_meV_per_magnetic_atom": 0}, {"order": "no moments", "energy_meV_per_magnetic_atom": 0.2}]}, "structure": {"cell": {"a": 2.743, "c": 18.333}, "sites": [["Pd", "1a", 0, 0, 0], ["Pt", "1d", 0.5, 0.5, 0.5], ["Pt", "2h", 0.5, 0.5, 0.1095], ["Pt", "2h", 0.5, 0.5, 0.3047], ["Cu", "2g", 0, 0, 0.2071], ["Cu", "2g", 0, 0, 0.4024]], "relaxed_in": "r²SCAN", "starting_structure": "a calculated one from the Alexandria database"}, "ground_state": {"method": "r²SCAN", "program": "dft", "energy_above_hull_meV_per_atom": 30}, "notes_on_the_results": {"notes": ["By their coarse meshes of k-points, the list's energies can be several meV off.", "The polarisation is averaged over about 0.1 eV, and is negative since it favours the minority spin.", "The magnetic order is undecided, since the lowest states are too close to rank with confidence. One of them has no moments, and the values are for another. DFT often gives a metal weak moments that the real one lacks, so this one's may not be real.", "No state is clearly lower than this one, of those found from 14 collinear starts. The list's distances and energies, per magnetic atom, are from rougher runs with fewer k-points, on the structure relaxed from parallel spins. With the two compared states relaxed and with the full k-points, the best other state lies 0.1 meV per magnetic atom higher. One rougher run, whose opposed spins are slight within the atomic spheres, ended 0.2 meV per magnetic atom above parallel spins, and isn't counted among the other states. The atoms that count as magnetic here are all of the Pd and 2/5 of the Pt.", "Its states at the Fermi level have no value with spin–orbit coupling, since the ground state and the further runs with it and without it don't all have the same net moment, which may or may not be the coupling's doing."]}}